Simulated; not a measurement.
{"material": "monolayer BiOI on ZrSiSe", "family": "contacts to monolayer semiconductors", "design": {"channel": "BiOI", "contact": "ZrSiSe", "face": null}, "system": "monolayer BiOI on ZrSiSe", "channel": "BiOI", "contact": "ZrSiSe", "contact_structure": "ZrSiS type", "contact_face": "(001)", "method": "One unstrained sheet on a slab of the contact, relaxed in r²SCAN+rVV10 by our DFT code, with 0.1 eV of Gaussian smearing, from a structure that the learned potential PET-MAD had chosen and relaxed. The Fermi level and the electrostatic potential are from r²SCAN+rVV10 single points in our DFT code. The work of separation is from r²SCAN+rVV10 single points on the whole and its two parts, in our DFT code. The free sheet's HSE06 band edges, from our DFT code, with spin–orbit shifts from HSE06 runs with and without the coupling in our DFT code, are placed by the electrostatic potential at the sheet's innermost atoms. The values are the cells' weighted mean. The check against measurements used spin–orbit shifts from r²SCAN+rVV10 in VASP, and wasn't repeated with the shifts that are used here.", "check_against_measurements": {"summary": "Against published spectra of 18 monolayers on clean conductors (such as those of Bruix et al.), hole barriers were 0.20 eV off (root mean square, and 0.64 at worst), and the change from one channel to another 0.13 eV off, while three monolayer transistors' electron barriers (Xing et al. and Liu et al.) were 0.16 to 0.63 eV under the calculated ones. The change from one contact to another is much less sure: in those spectra it was 0.23 eV off, no better than predicting no change (0.20), and in devices, mostly of thicker flakes that were calculated as one sheet, it was 0.34 eV off against 0.42, a gain that rests on one laboratory's series, with only 5 of 14 large calculated changes measured at half their size or more. One more measured contact gave no result, as its relaxation didn't settle. A later comparison, with one spectrum each of MoSSe, WSSe, PtTe₂, phosphorene, arsenene and PbI₂ (such as that of Sakano et al.), was worse: their hole barriers were 0.38 eV off (0.73 for phosphorene), and a change of channel 0.41 eV, against 0.73 for predicting none. Beyond those, only the dichalcogenides of Mo and W, PtSe₂, InSe and GaSe were compared. The other properties, the metallic compounds and most of the other contacts weren't.", "properties": {"electron barrier": {"bar": "missed, with an error of 0.23 eV in a change of contact in spectra, against 0.20 for predicting no change, though it met the bar in devices and, over all the spectra, for a change of channel", "least_change_taken_as_resolved": "0.45 eV"}, "hole barrier": {"bar": "missed, with an error of 0.23 eV in a change of contact in spectra, against 0.20 for predicting no change, though it met the bar in devices and, over all the spectra, for a change of channel", "least_change_taken_as_resolved": "0.45 eV"}}, "failed": {"a barrier's change between two contacts, against spectra": "an error in a change of 0.23 eV, against a bar of 0.40 and 0.20 for predicting no change, though it beat that against devices"}}, "limits": "This is an ideal, clean and static contact to an undoped sheet, unlike a metal that is evaporated straight onto one. The free sheet's edges are moved rigidly, which leaves out the contact's screening of the gap and the mixing of their states. Barriers read from transistors can be far lower. Only pure Fe, Co and Ni have spin, and no charge density wave is looked for, though a contact's free top layer can relax into one. The sheet can shift one thin slab's work function by up to about 0.3 eV.", "definitions": "The electron barrier is the sheet's conduction edge less the Fermi level, and the hole barrier the Fermi level less its valence edge. The spacing is between the two facing planes of atoms. The work of separation parts the two without letting either relax.", "free_sheet": {"structure": "matlockite type", "lattice_A": [3.984, 3.984], "ionisation_energy_eV": 6.767, "electron_affinity_eV": 4.824}, "values": {"electron_barrier_eV": 0.016, "hole_barrier_eV": 1.928, "work_function_of_slab_underside_eV": 4.901, "vacuum_level_change_on_adding_sheet_eV": -0.033, "rigid_work_of_separation_J_per_m2": 0.232, "spacing_between_outer_planes_A": 3.608}, "cells": [{"contact_thickness": "2 layers", "contact_strains": [-0.0137, -0.0137], "area_A2": 63.5, "weight": 0.743, "values": {"electron_barrier_eV": -0.001, "hole_barrier_eV": 1.944, "work_function_of_slab_underside_eV": 4.874, "vacuum_level_change_on_adding_sheet_eV": -0.023, "rigid_work_of_separation_J_per_m2": 0.234, "spacing_between_outer_planes_A": 3.616}, "largest_force_eV_per_A": 0.021, "structure_from_learned_potential": {"cell_A": [[7.969, 0.0, 0.0], [0.0, 7.969, 0.0], [0.0, 0.0, 39.16]], "symbols": ["Bi", "I", "Bi", "O", "O", "I", "Bi", "I", "Bi", "O", "O", "I", "Bi", "I", "Bi", "O", "O", "I", "Bi", "I", "Bi", "O", "O", "I", "Se", "Se", "Se", "Se", "Se", "Zr", "Zr", "Zr", "Zr", "Zr", "Si", "Si", "Si", "Si", "Si", "Si", "Si", "Si", "Si", "Si", "Zr", "Zr", "Zr", "Zr", "Zr", "Se", "Se", "Se", "Se", "Se", "Se", "Se", "Se", "Se", "Se", "Zr", "Zr", "Zr", "Zr", "Zr", "Si", "Si", "Si", "Si", "Si", "Si", "Si", "Si", "Si", "Si", "Zr", "Zr", "Zr", "Zr", "Zr", "Se", "Se", "Se", "Se", "Se"], "positions_A": [[6.814, 0.287, 30.292], [8.802, 2.278, 32.16], [8.802, 2.278, 27.849], [6.814, 2.28, 29.063], [8.802, 0.288, 29.062], [6.778, 0.314, 25.97], [6.813, 4.271, 30.291], [8.802, 6.262, 32.158], [8.802, 6.263, 27.849], [6.814, 6.265, 29.066], [8.807, 4.27, 29.062], [6.841, 4.311, 25.971], [10.799, 0.289, 30.292], [12.787, 2.278, 32.158], [12.786, 2.278, 27.849], [10.796, 2.276, 29.063], [12.786, 0.288, 29.066], [10.774, 0.252, 25.962], [10.797, 4.273, 30.292], [12.787, 6.262, 32.158], [12.786, 6.262, 27.85], [10.797, 6.26, 29.066], [12.791, 4.271, 29.065], [10.837, 4.248, 25.962], [6.374, 3.174, 22.399], [3.191, 1.601, 22.403], [0.012, -0.004, 22.397], [4.784, 6.371, 22.436], [1.586, 4.782, 22.404], [3.987, 3.986, 21.268], [0.799, 2.389, 21.264], [5.58, 0.79, 21.266], [2.397, 7.169, 21.268], [7.171, 5.576, 21.267], [4.781, 2.388, 19.106], [1.595, 0.794, 19.106], [6.375, 7.169, 19.107], [3.188, 5.576, 19.107], [-0.001, 3.982, 19.106], [5.579, 4.78, 19.107], [2.392, 3.187, 19.106], [7.172, 1.591, 19.105], [3.985, -0.002, 19.107], [0.798, 6.374, 19.106], [6.375, 3.188, 16.939], [3.188, 1.594, 16.939], [0.0, 0.0, 16.939], [4.781, 6.375, 16.939], [1.594, 4.781, 16.939], [3.984, 3.984, 15.864], [0.797, 2.391, 15.864], [5.578, 0.797, 15.864], [2.391, 7.172, 15.864], [7.172, 5.578, 15.864], [6.375, 3.188, 13.57], [3.188, 1.594, 13.57], [0.0, 0.0, 13.57], [4.781, 6.375, 13.57], [1.594, 4.781, 13.57], [3.984, 3.984, 12.492], [0.797, 2.391, 12.492], [5.578, 0.797, 12.492], [2.391, 7.172, 12.492], [7.172, 5.578, 12.492], [4.781, 2.391, 10.323], [1.594, 0.797, 10.323], [6.375, 7.172, 10.323], [3.188, 5.578, 10.323], [0.0, 3.984, 10.323], [5.578, 4.781, 10.323], [2.391, 3.188, 10.323], [7.172, 1.594, 10.323], [3.984, 0.0, 10.323], [0.797, 6.375, 10.323], [6.375, 3.188, 8.165], [3.188, 1.594, 8.165], [0.0, 0.0, 8.165], [4.781, 6.375, 8.165], [1.594, 4.781, 8.165], [3.984, 3.984, 7.0], [0.797, 2.391, 7.0], [5.578, 0.797, 7.0], [2.391, 7.172, 7.0], [7.172, 5.578, 7.0]]}, "structure_after_dft": {"cell_A": [[7.969, 0.0, 0.0], [0.0, 7.969, 0.0], [0.0, 0.0, 39.16]], "symbols": ["Bi", "I", "Bi", "O", "O", "I", "Bi", "I", "Bi", "O", "O", "I", "Bi", "I", "Bi", "O", "O", "I", "Bi", "I", "Bi", "O", "O", "I", "Se", "Se", "Se", "Se", "Se", "Zr", "Zr", "Zr", "Zr", "Zr", "Si", "Si", "Si", "Si", "Si", "Si", "Si", "Si", "Si", "Si", "Zr", "Zr", "Zr", "Zr", "Zr", "Se", "Se", "Se", "Se", "Se", "Se", "Se", "Se", "Se", "Se", "Zr", "Zr", "Zr", "Zr", "Zr", "Si", "Si", "Si", "Si", "Si", "Si", "Si", "Si", "Si", "Si", "Zr", "Zr", "Zr", "Zr", "Zr", "Se", "Se", "Se", "Se", "Se"], "positions_A": [[6.812, 0.285, 30.287], [8.803, 2.279, 32.14], [8.803, 2.278, 27.847], [6.813, 2.282, 29.065], [8.8, 0.289, 29.065], [6.779, 0.308, 25.994], [6.809, 4.27, 30.287], [8.803, 6.263, 32.139], [8.803, 6.263, 27.845], [6.812, 6.267, 29.068], [8.807, 4.27, 29.065], [6.834, 4.301, 25.996], [10.797, 0.288, 30.288], [12.788, 2.279, 32.139], [12.787, 2.28, 27.845], [10.794, 2.276, 29.065], [12.784, 0.288, 29.068], [10.772, 0.255, 25.985], [10.794, 4.273, 30.288], [12.788, 6.263, 32.14], [12.787, 6.264, 27.843], [10.795, 6.26, 29.068], [12.79, 4.271, 29.068], [10.827, 4.248, 25.987], [6.372, 3.176, 22.365], [3.19, 1.604, 22.37], [0.012, -0.002, 22.365], [4.782, 6.374, 22.403], [1.583, 4.785, 22.37], [3.984, 3.987, 21.229], [0.798, 2.391, 21.225], [5.578, 0.794, 21.228], [2.394, 7.172, 21.229], [7.17, 5.578, 21.228], [4.781, 2.391, 19.073], [1.595, 0.797, 19.072], [6.375, 7.171, 19.073], [3.188, 5.579, 19.073], [-0.001, 3.985, 19.072], [5.577, 4.782, 19.073], [2.391, 3.189, 19.072], [7.172, 1.593, 19.072], [3.986, -0.0, 19.073], [0.797, 6.375, 19.073], [6.375, 3.188, 16.91], [3.188, 1.594, 16.91], [0.0, 0.0, 16.91], [4.781, 6.375, 16.91], [1.594, 4.781, 16.91], [3.984, 3.984, 15.843], [0.797, 2.391, 15.843], [5.578, 0.797, 15.843], [2.391, 7.172, 15.843], [7.172, 5.578, 15.843], [6.375, 3.188, 13.584], [3.188, 1.594, 13.584], [0.0, 0.0, 13.584], [4.781, 6.375, 13.584], [1.594, 4.781, 13.584], [3.984, 3.984, 12.516], [0.797, 2.391, 12.516], [5.578, 0.797, 12.516], [2.391, 7.172, 12.516], [7.172, 5.578, 12.516], [4.781, 2.391, 10.354], [1.594, 0.797, 10.354], [6.375, 7.172, 10.354], [3.188, 5.578, 10.354], [0.0, 3.984, 10.354], [5.578, 4.781, 10.354], [2.391, 3.188, 10.354], [7.172, 1.594, 10.354], [3.984, 0.0, 10.354], [0.797, 6.375, 10.354], [6.375, 3.188, 8.196], [3.188, 1.594, 8.196], [0.0, 0.0, 8.196], [4.781, 6.375, 8.196], [1.594, 4.781, 8.196], [3.984, 3.984, 7.048], [0.797, 2.391, 7.048], [5.578, 0.797, 7.048], [2.391, 7.172, 7.048], [7.172, 5.578, 7.048]]}}, {"contact_thickness": "2 layers", "contact_strains": [0.0396, 0.0396], "area_A2": 127.01, "weight": 0.257, "values": {"electron_barrier_eV": 0.064, "hole_barrier_eV": 1.879, "work_function_of_slab_underside_eV": 4.98, "vacuum_level_change_on_adding_sheet_eV": -0.061, "rigid_work_of_separation_J_per_m2": 0.227, "spacing_between_outer_planes_A": 3.585}, "largest_force_eV_per_A": 0.004, "structure_from_learned_potential": {"cell_A": [[7.969, 7.969, 0.0], [-7.969, 7.969, 0.0], [0.0, 0.0, 38.292]], "symbols": ["Bi", "I", "Bi", "O", "O", "I", "Bi", "I", "Bi", "O", "O", "I", "Bi", "I", "Bi", "O", "O", "I", "Bi", "I", "Bi", "O", "O", "I", "Bi", "I", "Bi", "O", "O", "I", "Bi", "I", "Bi", "O", "O", "I", "Bi", "I", "Bi", "O", "O", "I", "Bi", "I", "Bi", "O", "O", "I", "Se", "Se", "Se", "Se", "Se", "Se", "Se", "Se", "Se", "Zr", "Zr", "Zr", "Zr", "Zr", "Zr", "Zr", "Zr", "Zr", "Si", "Si", "Si", "Si", "Si", "Si", "Si", "Si", "Si", "Si", "Si", "Si", "Si", "Si", "Si", "Si", "Si", "Si", "Zr", "Zr", "Zr", "Zr", "Zr", "Zr", "Zr", "Zr", "Zr", "Se", "Se", "Se", "Se", "Se", "Se", "Se", "Se", "Se", "Se", "Se", "Se", "Se", "Se", "Se", "Se", "Se", "Se", "Zr", "Zr", "Zr", "Zr", "Zr", "Zr", "Zr", "Zr", "Zr", "Si", "Si", "Si", "Si", "Si", "Si", "Si", "Si", "Si", "Si", "Si", "Si", "Si", "Si", "Si", "Si", "Si", "Si", "Zr", "Zr", "Zr", "Zr", "Zr", "Zr", "Zr", "Zr", "Zr", "Se", "Se", "Se", "Se", "Se", "Se", "Se", "Se", "Se"], "positions_A": [[-3.863, 19.762, 29.422], [-1.872, 21.754, 31.286], [-1.878, 21.752, 26.97], [-3.855, 21.753, 28.196], [-1.872, 19.768, 28.19], [-3.87, 19.773, 25.098], [-3.861, 23.748, 29.423], [-1.873, 25.735, 31.287], [-1.877, 25.738, 26.972], [-3.858, 25.738, 28.195], [-1.869, 23.745, 28.179], [-3.903, 23.749, 25.104], [0.12, 15.779, 29.43], [2.111, 17.772, 31.291], [2.108, 17.767, 26.983], [0.119, 17.772, 28.206], [2.114, 15.78, 28.211], [0.129, 15.773, 25.169], [0.121, 19.765, 29.418], [2.106, 21.755, 31.285], [2.11, 21.751, 26.967], [0.122, 21.756, 28.174], [2.111, 19.771, 28.189], [0.121, 19.723, 25.078], [0.121, 23.747, 29.41], [2.108, 25.734, 31.286], [2.109, 25.739, 26.97], [0.121, 25.733, 28.18], [2.109, 23.745, 28.173], [0.116, 23.758, 25.01], [0.12, 27.729, 29.423], [2.112, 29.719, 31.292], [2.108, 29.721, 26.988], [0.119, 29.72, 28.212], [2.112, 27.722, 28.196], [0.123, 27.776, 25.107], [4.105, 19.763, 29.421], [6.09, 21.751, 31.291], [6.093, 21.752, 26.984], [4.096, 21.754, 28.19], [6.096, 19.756, 28.195], [4.116, 19.759, 25.091], [4.103, 23.747, 29.418], [6.091, 25.74, 31.29], [6.093, 25.737, 26.981], [4.098, 25.737, 28.191], [6.093, 23.748, 28.205], [4.149, 23.752, 25.081], [0.002, 10.613, 21.536], [2.652, 7.967, 21.541], [5.322, 5.314, 21.563], [-2.643, 7.968, 21.538], [0.003, 5.318, 21.543], [2.655, 2.648, 21.563], [-5.314, 5.314, 21.567], [-2.648, 2.647, 21.558], [0.001, 0.001, 21.512], [0.004, 7.967, 20.52], [2.661, 5.311, 20.52], [-2.651, 10.624, 20.52], [-2.651, 5.312, 20.52], [0.005, 2.656, 20.518], [-5.307, 7.968, 20.517], [2.661, 10.624, 20.52], [5.317, 7.968, 20.518], [0.005, 13.28, 20.517], [1.332, 9.298, 18.389], [3.988, 6.642, 18.391], [-1.326, 11.955, 18.39], [-1.325, 6.642, 18.389], [1.332, 3.986, 18.391], [-3.981, 9.299, 18.39], [-3.981, 3.986, 18.392], [-1.326, 1.331, 18.388], [-6.636, 6.641, 18.389], [-1.328, 9.294, 18.388], [1.329, 6.638, 18.389], [3.985, 3.982, 18.392], [-3.984, 6.637, 18.391], [-1.328, 3.982, 18.391], [1.33, 1.327, 18.388], [1.33, 11.951, 18.391], [3.985, 9.295, 18.39], [6.64, 6.637, 18.389], [0.0, 10.625, 16.253], [2.656, 7.969, 16.253], [5.313, 5.313, 16.253], [-2.656, 7.969, 16.253], [0.0, 5.313, 16.253], [2.656, 2.656, 16.253], [-5.313, 5.313, 16.253], [-2.656, 2.656, 16.253], [0.0, 0.0, 16.253], [0.0, 7.969, 15.298], [2.656, 5.313, 15.298], [-2.656, 10.625, 15.298], [-2.656, 5.313, 15.298], [0.0, 2.656, 15.298], [-5.313, 7.969, 15.298], [2.656, 10.625, 15.298], [5.313, 7.969, 15.298], [0.0, 13.282, 15.298], [0.0, 10.625, 13.276], [2.656, 7.969, 13.276], [5.313, 5.313, 13.276], [-2.656, 7.969, 13.276], [0.0, 5.313, 13.276], [2.656, 2.656, 13.276], [-5.313, 5.313, 13.276], [-2.656, 2.656, 13.276], [0.0, 0.0, 13.276], [0.0, 7.969, 12.321], [2.656, 5.313, 12.321], [-2.656, 10.625, 12.321], [-2.656, 5.313, 12.321], [0.0, 2.656, 12.321], [-5.313, 7.969, 12.321], [2.656, 10.625, 12.321], [5.313, 7.969, 12.321], [0.0, 13.282, 12.321], [1.328, 9.297, 10.184], [3.984, 6.641, 10.184], [-1.328, 11.953, 10.184], [-1.328, 6.641, 10.184], [1.328, 3.984, 10.184], [-3.984, 9.297, 10.184], [-3.984, 3.984, 10.184], [-1.328, 1.328, 10.184], [-6.641, 6.641, 10.184], [-1.328, 9.297, 10.184], [1.328, 6.641, 10.184], [3.984, 3.984, 10.184], [-3.984, 6.641, 10.184], [-1.328, 3.984, 10.184], [1.328, 1.328, 10.184], [1.328, 11.953, 10.184], [3.984, 9.297, 10.184], [6.641, 6.641, 10.184], [0.0, 10.625, 8.054], [2.656, 7.969, 8.054], [5.313, 5.313, 8.054], [-2.656, 7.969, 8.054], [0.0, 5.313, 8.054], [2.656, 2.656, 8.054], [-5.313, 5.313, 8.054], [-2.656, 2.656, 8.054], [0.0, 0.0, 8.054], [0.0, 7.969, 7.0], [2.656, 5.313, 7.0], [-2.656, 10.625, 7.0], [-2.656, 5.313, 7.0], [0.0, 2.656, 7.0], [-5.313, 7.969, 7.0], [2.656, 10.625, 7.0], [5.313, 7.969, 7.0], [0.0, 13.282, 7.0]]}, "structure_after_dft": {"cell_A": [[7.969, 7.969, 0.0], [-7.969, 7.969, 0.0], [0.0, 0.0, 38.292]], "symbols": ["Bi", "I", "Bi", "O", "O", "I", "Bi", "I", "Bi", "O", "O", "I", "Bi", "I", "Bi", "O", "O", "I", "Bi", "I", "Bi", "O", "O", "I", "Bi", "I", "Bi", "O", "O", "I", "Bi", "I", "Bi", "O", "O", "I", "Bi", "I", "Bi", "O", "O", "I", "Bi", "I", "Bi", "O", "O", "I", "Se", "Se", "Se", "Se", "Se", "Se", "Se", "Se", "Se", "Zr", "Zr", "Zr", "Zr", "Zr", "Zr", "Zr", "Zr", "Zr", "Si", "Si", "Si", "Si", "Si", "Si", "Si", "Si", "Si", "Si", "Si", "Si", "Si", "Si", "Si", "Si", "Si", "Si", "Zr", "Zr", "Zr", "Zr", "Zr", "Zr", "Zr", "Zr", "Zr", "Se", "Se", "Se", "Se", "Se", "Se", "Se", "Se", "Se", "Se", "Se", "Se", "Se", "Se", "Se", "Se", "Se", "Se", "Zr", "Zr", "Zr", "Zr", "Zr", "Zr", "Zr", "Zr", "Zr", "Si", "Si", "Si", "Si", "Si", "Si", "Si", "Si", "Si", "Si", "Si", "Si", "Si", "Si", "Si", "Si", "Si", "Si", "Zr", "Zr", "Zr", "Zr", "Zr", "Zr", "Zr", "Zr", "Zr", "Se", "Se", "Se", "Se", "Se", "Se", "Se", "Se", "Se"], "positions_A": [[-3.865, 19.759, 29.415], [-1.869, 21.753, 31.266], [-1.875, 21.75, 26.97], [-3.857, 21.751, 28.195], [-1.872, 19.764, 28.191], [-3.872, 19.765, 25.12], [-3.866, 23.744, 29.415], [-1.87, 25.733, 31.266], [-1.874, 25.737, 26.97], [-3.86, 25.736, 28.194], [-1.871, 23.742, 28.182], [-3.899, 23.742, 25.128], [0.12, 15.774, 29.42], [2.114, 17.771, 31.27], [2.111, 17.766, 26.974], [0.119, 17.769, 28.203], [2.114, 15.776, 28.207], [0.124, 15.768, 25.181], [0.119, 19.759, 29.413], [2.109, 21.754, 31.265], [2.113, 21.75, 26.969], [0.12, 21.753, 28.178], [2.112, 19.766, 28.19], [0.119, 19.726, 25.107], [0.119, 23.744, 29.407], [2.11, 25.732, 31.266], [2.113, 25.738, 26.97], [0.12, 25.734, 28.183], [2.11, 23.742, 28.179], [0.115, 23.75, 25.058], [0.119, 27.729, 29.415], [2.115, 29.717, 31.271], [2.111, 29.721, 26.975], [0.118, 29.718, 28.208], [2.112, 27.72, 28.196], [0.121, 27.762, 25.131], [4.104, 19.759, 29.414], [6.092, 21.749, 31.27], [6.097, 21.752, 26.974], [4.096, 21.751, 28.191], [6.096, 19.753, 28.195], [4.11, 19.755, 25.117], [4.104, 23.744, 29.413], [6.093, 25.739, 31.269], [6.097, 25.735, 26.974], [4.099, 25.735, 28.191], [6.094, 23.745, 28.203], [4.138, 23.744, 25.11], [-0.002, 10.613, 21.522], [2.647, 7.971, 21.53], [5.321, 5.319, 21.553], [-2.644, 7.971, 21.523], [-0.001, 5.322, 21.531], [2.649, 2.648, 21.551], [-5.319, 5.319, 21.558], [-2.647, 2.648, 21.545], [-0.002, 0.004, 21.495], [0.0, 7.969, 20.479], [2.655, 5.314, 20.49], [-2.655, 10.624, 20.487], [-2.655, 5.314, 20.488], [0.0, 2.657, 20.482], [-5.312, 7.969, 20.482], [2.656, 10.624, 20.488], [5.312, 7.969, 20.482], [-0.0, 13.281, 20.483], [1.33, 9.299, 18.371], [3.983, 6.639, 18.374], [-1.329, 11.953, 18.374], [-1.33, 6.639, 18.371], [1.33, 3.986, 18.374], [-3.984, 9.298, 18.374], [-3.984, 3.985, 18.377], [-1.329, 1.329, 18.37], [-6.64, 6.64, 18.372], [-1.33, 9.299, 18.37], [1.331, 6.638, 18.372], [3.984, 3.985, 18.377], [-3.983, 6.639, 18.374], [-1.33, 3.986, 18.374], [1.329, 1.329, 18.371], [1.33, 11.952, 18.374], [3.983, 9.298, 18.374], [6.64, 6.64, 18.371], [0.0, 10.625, 16.239], [2.656, 7.969, 16.239], [5.313, 5.313, 16.239], [-2.656, 7.969, 16.239], [0.0, 5.313, 16.239], [2.656, 2.656, 16.239], [-5.313, 5.313, 16.239], [-2.656, 2.656, 16.239], [0.0, 0.0, 16.239], [0.0, 7.969, 15.287], [2.656, 5.313, 15.287], [-2.656, 10.625, 15.287], [-2.656, 5.313, 15.287], [0.0, 2.656, 15.287], [-5.313, 7.969, 15.287], [2.656, 10.625, 15.287], [5.313, 7.969, 15.287], [0.0, 13.282, 15.287], [0.0, 10.625, 13.284], [2.656, 7.969, 13.284], [5.313, 5.313, 13.284], [-2.656, 7.969, 13.284], [0.0, 5.313, 13.284], [2.656, 2.656, 13.284], [-5.313, 5.313, 13.284], [-2.656, 2.656, 13.284], [0.0, 0.0, 13.284], [0.0, 7.969, 12.333], [2.656, 5.313, 12.333], [-2.656, 10.625, 12.333], [-2.656, 5.313, 12.333], [0.0, 2.656, 12.333], [-5.313, 7.969, 12.333], [2.656, 10.625, 12.333], [5.313, 7.969, 12.333], [0.0, 13.282, 12.333], [1.328, 9.297, 10.198], [3.984, 6.641, 10.198], [-1.328, 11.953, 10.198], [-1.328, 6.641, 10.198], [1.328, 3.984, 10.198], [-3.984, 9.297, 10.198], [-3.984, 3.984, 10.198], [-1.328, 1.328, 10.198], [-6.641, 6.641, 10.198], [-1.328, 9.297, 10.198], [1.328, 6.641, 10.198], [3.984, 3.984, 10.198], [-3.984, 6.641, 10.198], [-1.328, 3.984, 10.198], [1.328, 1.328, 10.198], [1.328, 11.953, 10.198], [3.984, 9.297, 10.198], [6.641, 6.641, 10.198], [0.0, 10.625, 8.086], [2.656, 7.969, 8.086], [5.313, 5.313, 8.086], [-2.656, 7.969, 8.086], [0.0, 5.313, 8.086], [2.656, 2.656, 8.086], [-5.313, 5.313, 8.086], [-2.656, 2.656, 8.086], [0.0, 0.0, 8.086], [0.0, 7.969, 7.03], [2.656, 5.313, 7.03], [-2.656, 10.625, 7.03], [-2.656, 5.313, 7.03], [0.0, 2.656, 7.03], [-5.313, 7.969, 7.03], [2.656, 10.625, 7.03], [5.313, 7.969, 7.03], [0.0, 13.282, 7.03]]}}], "run_times": ["starting structure from the learned potential PET-MAD, 2 runs (84 to 156 atoms): 40 to 48 s each on 16 vCPUs (AMD EPYC).", "r²SCAN+rVV10 relaxation in our DFT code (84 atoms): 240 s on 16 vCPUs (AMD EPYC).", "r²SCAN+rVV10 single point in our DFT code, 2 runs (84 to 156 atoms): 201 to 364 s each on 60 vCPUs (AMD EPYC).", "r²SCAN+rVV10 single points on the whole and its two parts in our DFT code (84 atoms): 119 s on 16 vCPUs (AMD EPYC).", "r²SCAN+rVV10 relaxation in our DFT code (156 atoms): 540 s on 60 vCPUs (AMD EPYC).", "r²SCAN+rVV10 single points on the whole and its two parts in our DFT code (156 atoms): 308 s on 60 vCPUs (AMD EPYC).", "HSE06 run on the free sheet of BiOI for its spin–orbit shifts, without the coupling, started from r²SCAN, in our DFT code (6 atoms): 30 s on 16 vCPUs (Intel Xeon).", "HSE06 run on the free sheet of BiOI for its spin–orbit shifts, with the coupling, started from r²SCAN, in our DFT code (6 atoms): 369 s on 16 vCPUs (Intel Xeon)."]}